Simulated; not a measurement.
{"formula": "C10H14Cu2I2N4Se2", "space_group": "P2_1/c", "property": "point defect", "of": {"defect": "N vacancy", "site_is_one_of": [["N", "4e", 0.1905, 0.0152, 0.5072], ["N", "4e", 0.3733, 0.1358, 0.5443]]}, "method": {"name": "r²SCAN+rVV10 supercell at one k-point, searched from several starting structures in PBEsol, corrected for its size, and set against HSE06's band edges", "program": "VASP 6.6.1, with our DFT code for the band edges and the permittivity, and pydefect 0.10.1 for the correction", "known_error": "Seven anion vacancies' levels were 0.6 eV from measured ones on average; formation energies were 0.5 eV off for Schottky and Frenkel pairs, nearly all in halides, and a like calculation of neutral oxygen vacancies was 0.8 eV off."}, "notes": ["Charges from +3 to −1 were calculated, in a supercell of 136 atoms whose images lie 11.1 Å apart. There, at one mean-value k-point, away from Γ, VASP relaxed 16 defect structures with PBEsol, and then, with r²SCAN+rVV10, the best at each charge that the defect held. A relaxation stops, often at its first step in the second functional, once it is predicted to gain under 4 meV more in the first or 8 meV in the second, and that gain is counted. One that runs out of steps may have up to 50 meV left. The size correction (after Kumagai and Oba) uses a static permittivity of 4.5 to 5.1 by axis.", "Only the nearest neighbours are listed, so longer bonds may be left out.", "The remaining notes are on the crystal's structure and ground state.", "r²SCAN binds monovalent Cu in halides too weakly against divalent Cu and the metal, by 0.3 to 0.5 eV for each Cu atom in our tests against measurement. So it makes the real CuCl, CuBr and CuI unstable, and halides with less Cu too stable.", "r²SCAN+rVV10 puts Cu's and Ag's filled d levels too high, so such a compound's gap is typically 0.6 to 1.1 eV too narrow, and can close."], "caution": "Some of these results are doubtful; see the notes after them.", "values": {"stable_charges": null, "transition_levels": null, "formation_energy_with_fermi_level_at_valence_band_top_eV": null, "formation_energy_with_fermi_level_in_mid_gap_eV": null}, "structure": {"cell": {"a": 9.788, "b": 10.547, "c": 7.909, "beta": 102.94}, "sites": [["Cu", "4e", 0.0642, 0.1213, 0.0348], ["C", "4e", 0.0485, 0.5316, 0.9493], ["C", "4e", 0.2384, 0.1262, 0.4576], ["C", "4e", 0.295, 0.5443, 0.1259], ["C", "4e", 0.4098, 0.0313, 0.6495], ["C", "4e", 0.4634, 0.2432, 0.5334], ["N", "4e", 0.1905, 0.0152, 0.5072], ["N", "4e", 0.3733, 0.1358, 0.5443], ["H", "4e", 0.0135, 0.5117, 0.8108], ["H", "4e", 0.0518, 0.634, 0.9702], ["H", "4e", 0.2768, 0.634, 0.182], ["H", "4e", 0.4188, 0.171, 0.0765], ["H", "4e", 0.4331, 0.7234, 0.8864], ["H", "4e", 0.4719, 0.243, 0.8996], ["H", "4e", 0.5136, 0.0214, 0.7307], ["Se", "4e", 0.1381, 0.2454, 0.3057], ["I", "4e", 0.209, 0.591, 0.5619]], "relaxed_in": "r²SCAN+rVV10", "starting_structure": "a measured one from the Crystallography Open Database"}, "ground_state": {"method": "r²SCAN+rVV10", "program": "our DFT code", "energy_above_hull_meV_per_atom": 210, "magnetic_order": "none"}, "notes_on_the_results": {"notes": ["The band edges are HSE06's, by our DFT code, 3.5 eV apart. Aligned by the mean electrostatic potential, HSE06's valence-band top lies 0.61 eV below r²SCAN+rVV10's, and its conduction-band bottom 0.35 eV above r²SCAN+rVV10's, whose gap is 2.59 eV with the supercell's settings. These values leave out spin–orbit coupling, which narrows the ground state's gap by 0.08 eV. Unless it is said below, a deep level stays put while those edges move, so its depth changes by that edge's shift.", "The defect's levels aren't settled, since at a charge of +1 a run didn't finish or didn't settle.", "The study goes on without counting those runs of the defect, so none of the numbers below is settled. As the Fermi level rises through the gap, the defect's charge goes from +1 to 0, then −1. (+1/0) lies 0.18 eV above the valence-band top and 3.36 eV below the conduction-band bottom. (0/−1) lies 1.54 eV above the valence-band top and 2.01 eV below the conduction-band bottom.", "At a charge of +1, one H atom nearby moves 2.0 Å, into the empty site, and then has 1 C at 1.10 Å, while one other H atom moves 1.3 Å, and 3 atoms have between them formed 2 C–C bonds of 1.52 Å. At a charge of 0, with one unpaired electron and 65% of the atoms' spin on two C, one H atom nearby moves 2.3 Å, into the empty site, and then has 1 C at 1.10 Å, and 3 atoms have between them formed 2 C–C bonds of 1.52 Å. At a charge of −1, one H atom nearby moves 2.5 Å, and then has 1 C at 1.08 Å, while 4 other H atoms move 1.3 to 1.5 Å, and 3 atoms have between them formed 2 C–C bonds of 1.51 to 1.54 Å.", "Formation energy, not settled: 2.14 eV with the Fermi level in mid-gap (2.19 eV at the valence-band top and 0.36 eV at the conduction-band bottom), with a chemical potential, counted from the element at 0 K, of −0.49 eV for N, in equilibrium with elemental C, solid NH₃ from the Materials Project and solid CH₄ from the Materials Project. By these energies the crystal can't form from H₂, I₂ and N₂ at 1000 K and 1 bar (−0.71 eV for H, −1.06 eV for I and −1.03 eV for N), so, of the growths that its competing phases allow, the one that needs the least of those gases is taken, whether or not it is the best. These energies put the crystal 210 meV per atom above its competing phases of other formulas, so it is taken as level with them, which narrows the chemical potentials' range or fixes them.", "At a charge of 0 the defect can capture an electron from the conduction-band bottom, which frees 2.01 eV. Its luminescence isn't settled, since its levels aren't, so these numbers are only for information. The atoms then move, by 12.1 amu^½ Å in mass-weighted distance, and give 0.80 eV to phonons, so the emission peaks at 1.21 eV. Of that relaxation, 0.08 eV is the correction for the cell's size, mostly for the ions' polarisation beyond it. The motion and its forces are only those within the cell. By the forces that set off that motion, the phonons' mean energy is 47 meV, and so the Huang–Rhys factor is 17. That makes the band 0.46 eV wide at half its height in the cold, and 0.54 eV at 300 K. The two states' parabolas cross 0.46 eV up, which is the classical barrier to capture without light. Any error in HSE06's gap passes into these energies.", "At a charge of +1 at least one starting structure didn't settle, or rearranged the whole cell, and is left out. It didn't settle on every site, so a lower one may have been missed. (+1/0) lies inside r²SCAN+rVV10's own valence band, and is in the gap only if it really stays put while that edge moves to HSE06's."]}, "run_times": {"this_property": ["Our DFT code, r²SCAN single point, 2 runs (68 atoms): 11 s (12 k-points) and 23 s (48 k-points) on 16 vCPUs (AMD EPYC).", "Our DFT code, r²SCAN single point with band energies, 4 runs (68 atoms): from 15 s (12 k-points, bands at 17 k-points) to 41 s (12 k-points, bands at 63 k-points) on 16 vCPUs (AMD EPYC), summing to 98 s.", "Our DFT code, HSE06 single point with band energies (68 atoms, 12 k-points, bands at 2 k-points): 5.5 min on 32 vCPUs (AMD EPYC).", "Our DFT code, r²SCAN DFPT Γ-point phonons, permittivity and Born charges with their ground state (68 atoms, 24 k-points, further k-points of its own for the field's response): 7.0 min on 16 vCPUs (AMD EPYC).", "pydefect, finite-size charge corrections, 18 runs: 2 to 3 s each on 4 vCPUs, summing to 46 s.", "Its runs, timed or not, include those on the perfect crystal, and any on an element, but not those behind its hull of competing phases."]}}